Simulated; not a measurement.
{"formula": "ZrCoCuAl", "space_group": "F-43m", "property": "relaxed structure and formation energy", "method": {"name": "r²SCAN", "program": "dft", "known_error": "On magnetic metals in our tests, it missed measured formation enthalpies by 0.08 eV per atom and volumes by 2% on average. Its competing phases and elements may have used any of our builds. Put on one zero, their energies agreed within 0.13 meV per atom in nine of ten, but about one magnetic run in fifty ended in another state."}, "notes": ["A learned potential took the relaxation's first steps, and DFT finished it. No distortion of lower symmetry was looked for, except any that an order of spins or orbitals brings, so the crystal may be unstable against one.", "The hull is built from a list of measured and predicted phases of these elements, in the same method. Most of those were relaxed by a learned potential and then loosely by DFT, which in a few left the potential's cell as it was.", "In our tests the cohesive energies of 22 transition metals missed by 0.4 eV per atom on average, and a compound carries its elements' errors in proportion.", "The states at the Fermi level are averaged over about 0.1 eV.", "The formation energy is relative to ω-Zr (lower in r²SCAN than its usual form), ferromagnetic fcc Co (lower in r²SCAN than its usual form), fcc Cu and fcc Al.", "Our list of phases has no other structure of this formula, so none was compared.", "r²SCAN puts the magnetic metals Cr, Fe and Co too low in energy beside many of their compounds, so one that has been made can seem unstable, most of all where that element is among its competing phases. In our tests, the formation energies of CoSb, Co₂P, Zr₂Co, HfCo₂, FeGe, FeSi and Cr₃Si lay about 0.1 to 0.2 eV per atom above measured ones, but those of Pt's alloys with Cr or Fe (CrPt₃, FePt, FePt₃ and Fe₃Pt) lay about as far below.", "r²SCAN can give a metal moments that are too large, or that the real one lacks, and can choose the wrong order."], "caution": "Some of these results are doubtful; see the notes after them.", "values": {"formation_energy_eV_per_atom": -0.405, "energy_above_hull_meV_per_atom": 51, "cohesive_energy_eV_per_atom": 4.88, "band_gap_eV": 0.0, "states_at_fermi_level_per_eV_per_atom": 0.31, "unenhanced_sommerfeld_coefficient_mJ_per_K2_per_mol_of_atoms": 0.73, "density_g_per_cm3": 6.82, "volume_Å3_per_atom": 14.65, "magnetic_order": "antiferromagnetic", "kind_of_order_is_decided_in_this_method": true, "net_moment_μB_per_formula_unit": 0.0, "dimensions_of_bonding": 3, "is_polar": false, "nearest_neighbours_Å": {"Co–Al": 2.67, "Cu–Al": 2.67, "Zr–Co": 2.67}, "neighbours": {"Zr": "4 Co at 2.67 Å, 4 Cu at 2.67 Å and 6 Al at 3.08 Å", "Co": "4 Zr at 2.67 Å, 4 Al at 2.67 Å and 6 Cu at 3.08 Å", "Cu": "4 Al at 2.67 Å, 4 Zr at 2.67 Å and 6 Co at 3.08 Å", "Al": "4 Co at 2.67 Å, 4 Cu at 2.67 Å and 6 Zr at 3.08 Å"}, "lowest_mixture_of_other_formulas": [{"formula": "Co2ZrAl", "space_group": "Fm-3m", "share_of_atoms": 0.474, "formation_energy_eV_per_atom": -0.513, "structure_is_from": "the Materials Project"}, {"formula": "Zr6Cu16Al7", "space_group": "Fm-3m", "share_of_atoms": 0.382, "formation_energy_eV_per_atom": -0.39, "structure_is_from": "the Materials Project"}, {"formula": "ZrCuAl", "space_group": "P-62m", "share_of_atoms": 0.118, "formation_energy_eV_per_atom": -0.475, "structure_is_from": "Alexandria"}, {"formula": "ZrCo", "space_group": "Pm-3m", "share_of_atoms": 0.026, "formation_energy_eV_per_atom": -0.318, "structure_is_from": "the Materials Project"}], "energy_above_that_mixture_meV_per_atom": 51}, "structure": {"cell": {"a": 6.166}, "sites": [["Zr", "4a", 0, 0, 0], ["Co", "4c", 0.25, 0.25, 0.25], ["Cu", "4d", 0.75, 0.75, 0.75], ["Al", "4b", 0.5, 0.5, 0.5]], "relaxed_in": "r²SCAN", "before_relaxation": {"source": "a calculated one from the Open Quantum Materials Database", "space_group": "F-43m", "cell": {"a": 6.153}, "sites": [["Zr", "4a", 0, 0, 0], ["Co", "4c", 0.25, 0.25, 0.25], ["Cu", "4d", 0.75, 0.75, 0.75], ["Al", "4b", 0.5, 0.5, 0.5]]}}, "notes_on_the_results": {"notes": ["In its magnetic order, a distortion strains the crystal by up to 0.4% and shifts atoms by up to 0.02 Å, which is averaged out in the structure that is given."]}, "run_times": {"relaxation_and_ground_state": ["The learned potential PET-OMat, first guess at the structure, which DFT may not use (4 atoms): 9 s on 4 vCPUs (AMD EPYC).", "r²SCAN single point, 7 runs: from 5 s (4 atoms, 9×9×9 k-mesh, light settings) to 25 s (8 atoms, 512 k-points, spin-polarised, light settings) on 4 vCPUs (AMD EPYC), summing to 89 s.", "r²SCAN single point, 2 runs (spin-polarised): 10 s (8 atoms, 864 k-points) and 15 s (16 atoms, 256 k-points, light settings) on 16 vCPUs (AMD EPYC).", "r²SCAN relaxation (4 atoms, 9×9×9 k-mesh, spin-polarised, 5 steps): 13 s on 4 vCPUs (AMD EPYC).", "r²SCAN relaxation, 2 runs (spin-polarised): 9 s (4 atoms, 15×15×15 k-mesh, 2 steps) and 11 s (8 atoms, 392 k-points, 5 steps) on 16 vCPUs (AMD EPYC).", "r²SCAN single point with band energies (8 atoms, 864 k-points, bands at 213 k-points, spin-polarised): 17 s on 16 vCPUs (AMD EPYC).", "Together these used 24 vCPU-minutes."]}}